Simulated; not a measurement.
{"formula": "BaCaMnS3", "space_group": "Cmcm", "property": "orbital make-up of the electronic states", "method": {"name": "r²SCAN+rVV10, with Löwdin's projections of the states", "program": "our DFT code", "known_error": "In our tests on 61 crystals, our DFT code and VASP agreed within 0.05 eV on a centre and 1 point on a share nine times in ten, but another choice of orbitals often changes a share by 10 to 60% of itself, and typically moves a centre by 0.1 eV, or by 0.3 for an early metal's d and 0.7 for a metal's p."}, "notes": ["Our DFT code projects the states on free atoms' orbitals, made orthogonal by Löwdin's method, and our own script averages over energy, so counts and shares are approximate.", "A shell's centre is the mean energy of the middle 80% of its filled states, over all its element's atoms, and its marks are the means around their 10% and 90% points. Its count includes its share of the bonds, so a formally empty shell has one too.", "Energies are from the valence-band top, and states are counted down to −12 eV, or −17 for Ba 5p and S 3p. A shell may have gaps between its marks, so its centre is a mean and needn't be a level. Weight in a distant band can pull a mark far out, and the centre too.", "The shares of the highest filled and the lowest empty state are means over any states that are degenerate with them. Those within 0.3 eV can differ, since a flatter band nearby can outweigh that state.", "The rest of the states lies in shells that aren't named, such as most elements' outer s, or in no orbital, as between the atoms. Most metals' empty p shells aren't projected on, so their neighbours' counts and shares take in part of that weight.", "The empty d shells of Ba and Ca are projected on for the shares, and not for the counts.", "The d shells of Ba and Ca are wide enough to take in part of the neighbours' states, so their weight in the filled states can be too high.", "These states are calculated without spin–orbit coupling, which would split Ba 5p.", "The remaining notes are on the crystal's structure and ground state.", "Without a U, the gap in r²SCAN+rVV10 of a compound with moments on an open d shell can be several times too narrow.", "r²SCAN+rVV10 can choose the wrong magnetic order, or give one to a crystal that really has none."], "values": {"filled_shells": {"Ba 5p": {"electrons_per_atom": 6.0, "centre_eV": -12.41, "lower_mark_eV": -13.2, "upper_mark_eV": -11.4}, "Mn 3d": {"electrons_per_atom": 5.4, "centre_eV": -2.35, "lower_mark_eV": -3.7, "upper_mark_eV": -0.4}, "S 3p": {"electrons_per_atom": 5.3, "centre_eV": -2.1, "lower_mark_eV": -3.7, "upper_mark_eV": -0.6}}, "shares_within_0.3_eV_of_the_valence_band_top_percent": {"S 3p": 58, "Mn 3d": 31, "Ca 3d": 4, "Ba 5d": 3, "the rest": 4}, "shares_within_0.3_eV_of_the_conduction_band_bottom_percent": {"Ba 5d": 43, "Mn 3d": 30, "Ca 3d": 14, "S 3p": 3, "the rest": 10}, "shares_of_the_highest_filled_state_percent": {"S 3p": 60, "Mn 3d": 31, "Ca 3d": 4, "Ba 5d": 2, "the rest": 3}, "shares_of_the_lowest_empty_state_percent": {"Ba 5d": 48, "Mn 3d": 25, "Ca 3d": 16, "S 3p": 1, "the rest": 10}}, "structure": {"cell": {"a": 4.116, "b": 13.625, "c": 10.521}, "sites": [["Ba", "4c", 0, 0.2537, 0.25], ["Ca", "4a", 0, 0, 0], ["Mn", "4c", 0, 0.5309, 0.25], ["S", "4c", 0, 0.9342, 0.25], ["S", "8f", 0, 0.3661, 0.5704]], "relaxed_in": "r²SCAN+rVV10", "starting_structure": "a calculated one from the Open Quantum Materials Database"}, "ground_state": {"method": "r²SCAN+rVV10", "program": "our DFT code", "energy_above_hull_meV_per_atom": 40, "magnetic_order": "antiferromagnetic"}, "notes_on_the_results": {"notes": ["The highest energy at which Ba 5p holds most of the states is −11.79 eV, and the next band begins 0.25 eV above that."]}, "run_times": {"this_property": ["Our DFT code, r²SCAN+rVV10 single point with density of states, 2 runs (24 atoms, 48 k-points, 336-point k-mesh for the density of states, spin-polarised): 96 s each on 16 vCPUs (AMD EPYC).", "Of these, the runs added for the analysis of the shells (methods run: r²SCAN+rVV10) used 26 vCPU-minutes.", "Of these, the runs added for the analysis of the band edges (methods run: r²SCAN+rVV10) used 26 vCPU-minutes.", "A calculation may also rest on runs that weren't added for it."]}}